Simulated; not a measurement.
{"formula": "LiYO2", "space_group": "P2_1/c", "property": "quasiparticle band gap", "method": {"name": "G₀W₀ from r²SCAN, without phonons or spin–orbit coupling, but for the values that name the coupling", "program": "dft", "known_error": "In our tests on 25 oxides such as SnO₂, CaO and LaAlO₃, G₀W₀ from r²SCAN missed 12 measured band gaps by 0.4 eV on average, either way, and lay 0.3 above 13 edges of absorption."}, "notes": ["For the gap with spin–orbit coupling, each band edge is moved as the coupling moves it in r²SCAN.", "Excitons absorb light below this gap: by some tens of meV in a covalent semiconductor, by up to several tenths of an eV in an oxide, and by 1 to 4 eV where molecular ions or separate groups, such as NO₂⁻ or VO₄³⁻, hold them.", "The DFT code gives the quasiparticle levels, and our own scripts extrapolate them in plane waves and k-points and interpolate them onto a denser mesh of k-points.", "Coordinates of k are in the reciprocal axes of the conventional cell.", "The remaining notes are on the crystal's structure and ground state.", "A real form can lie above another if it is made at high pressure or temperature. DFT can also misrank two forms, as r²SCAN puts rutile above anatase, and hcp Co above bcc."], "caution": "Some of these results are doubtful; see the notes after them.", "structure": {"cell": {"a": 6.2, "b": 6.099, "c": 6.31, "beta": 119.65}, "sites": [["Li", "4e", 0.203, 0.1596, 0.4259], ["Y", "4e", 0.2693, 0.6321, 0.5254], ["O", "4e", 0.0487, 0.6063, 0.7371], ["O", "4e", 0.4839, 0.1772, 0.1458]], "relaxed_in": "r²SCAN", "starting_structure": "a calculated one from the Materials Project"}, "values": {"band_gap_eV": 6.54, "gap_type": "direct, or nearly so", "valence_top_at": "Γ", "conduction_bottom_at": "Γ", "least_direct_gap_eV": 6.54, "numerical_error_eV": 0.11, "quasiparticle_weight_at_valence_top": 0.78, "quasiparticle_weight_at_conduction_bottom": 0.85, "gap_between_the_same_states_in_r²SCAN_eV": 4.85, "gap_between_the_same_states_with_bare_exchange_eV": 13.7, "band_gap_with_spin_orbit_eV": 6.53, "least_direct_gap_with_spin_orbit_eV": 6.53}, "ground_state": {"method": "r²SCAN", "program": "dft", "energy_above_hull_meV_per_atom": 15, "band_gap_eV": 4.85, "magnetic_order": "none"}, "notes_on_the_results": {"notes": ["Those differ slightly, which adds to the error of any difference between the runs, and can by itself fail a check.", "Other k-points, in another valley or along a flat band, lie so near an edge in energy that whether the gap is direct is too close to tell. Taken at face value, the valence band is about as high at a point near k = (0.24, 0, −0.3) as at Γ.", "On 32 k-points, with the screening and the empty bands cut off at 100 eV, G₀W₀'s gap is an unconverged 5.83 eV. Extrapolating the mesh, from 8 and 32 points, changes that by 0.00 eV. Extrapolating the basis, by runs with harder PAW files and cutoffs of up to 260 eV on a coarser mesh, and by a remainder that is fitted to higher cutoffs in small cells, changes it by +0.71 eV. The numerical error is about ±0.11 eV, mostly from the basis.", "Spin–orbit coupling changes r²SCAN's gap by under 0.02 eV.", "The remaining notes are on the crystal's structure and ground state.", "The crystal lies 15 meV per atom above another structure of this formula, one built by analogy with a form of LiDyO₂, in space group Pnma."]}, "run_times": {"this_property": ["G₀W₀@r²SCAN quasiparticle energies with their ground state, 2 runs (16 atoms, 523 bands, 100 eV screening cutoff): 22 s (4 k-points) and 25 s (8 k-points) on 4 vCPUs (Intel Xeon).", "G₀W₀@r²SCAN quasiparticle energies with their ground state (16 atoms, 32 k-points, 523 bands, 100 eV screening cutoff): 38 s on 16 vCPUs (Intel Xeon).", "G₀W₀@r²SCAN quasiparticle energies with their ground state, 2 runs (16 atoms, 4 k-points): 3.6 min (559 bands, 105 eV screening cutoff) and 9.2 min (1,050 bands, 165 eV screening cutoff) on 4 vCPUs (Intel Xeon).", "G₀W₀@r²SCAN quasiparticle energies with their ground state (16 atoms, 4 k-points, 2,026 bands, 260 eV screening cutoff): 14 min on 16 vCPUs (Intel Xeon).", "r²SCAN single point with band energies, 2 runs (16 atoms, 48 k-points): 10 s (bands at 6 k-points) and 11 s (bands at 1 k-point) on 4 vCPUs (Intel Xeon).", "r²SCAN+SOC single point with band energies (16 atoms, 48 k-points, with a search for the band edges over many further k-points): 18 s on 16 vCPUs (Intel Xeon).", "Together these used 5.0 vCPU-hours."]}}